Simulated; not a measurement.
{"formula": "Ho3Cu4Si4", "space_group": "Immm", "property": "optical response and colour of a metal", "method": {"name": "r²SCAN", "program": "our DFT code", "known_error": "In our tests on 21 metals, its reflectance near 633 nm missed the measured one by 4 percentage points in the median, but by 19 to 28 in copper, TiN and AuAl₂, and in an earlier test by 38 in VN."}, "notes": ["The spectrum is that of independent particles, without local fields or spin–orbit coupling. The free electrons' damping isn't calculated, but taken as 0.1 eV. The transitions between bands are smeared by 0.1 eV, and their lifetimes, which would smooth peaks and dips, are left out.", "A reflectance is a flat surface's at normal incidence, and the colour is that of its mirror reflection in daylight. They and ε are means over polarisations. The film is free-standing and has that mean ε, and the sunlight is AM1.5G. The sphere is far smaller than the wavelength, and a value for a range is a mean over photon energy. The dip is the lowest clear local minimum from 390 to 750 nm, and its place is only rough.", "r²SCAN puts the filled d bands of Cu too high, so any transitions from them begin too low, in a true metal by some tenths of an eV. The 4f electrons of Ho are held in the core, so every transition from or to them is missing.", "The lowest plasmon is taken as the first energy at which ε₁ rises through zero with an ε₂ under 2, or under 5 if that zero is sharp. The strongest peak of energy loss can lie far higher. Over 8 eV ε₁ often grazes zero, so the plasmon can be many eV wide, and another zero could have counted. Its energy hasn't been tested against measurement.", "The remaining notes are on the crystal's structure and ground state.", "Ho is calculated as trivalent, with its 4f electrons held in the core, so their moment and levels are left out. Its PAW file is pslibrary's, regenerated with an added f projector that was set by agreement with VASP."], "structure": {"cell": {"a": 4.101, "b": 6.492, "c": 13.573}, "sites": [["Ho", "2a", 0, 0, 0], ["Ho", "4j", 0.5, 0, 0.37], ["Cu", "8l", 0, 0.3095, 0.331], ["Si", "4h", 0, 0.185, 0.5], ["Si", "4i", 0, 0, 0.2161]], "relaxed_in": "r²SCAN", "starting_structure": "a calculated one from the Materials Project"}, "values": {"unscreened_plasma_energy_of_free_electrons_eV": 3.19, "least_unscreened_plasma_energy_over_polarisations_eV": 2.46, "polarisation_of_plasmon_and_onset": "along a", "lowest_plasmon_eV": 16.17, "interband_onset_eV": null, "reflectance_percent": {"450 nm": 47, "550 nm": 45, "633 nm": 50, "650 nm": 50}, "permittivity_at_633_nm": {"ε1": 6.1, "ε2": 20}, "dip_in_reflectance": {"wavelength_nm": 540, "reflectance_percent": 45}, "interband_ε2": {"0.5 eV": 37, "0.75 eV": 19, "1 eV": 16, "1.25 eV": 15, "1.5 eV": 17, "2 eV": 19, "3 eV": 17, "5 eV": 10}, "colour_CIELAB": {"L*": 74, "a*": 3, "b*": -1, "C*": 3}, "sunlight_absorbed_by_an_opaque_piece_percent": 51, "daylight_through_a_10_nm_film_percent": 26, "width_of_hyperbolic_range_eV": 0.0, "absorption_of_a_small_sphere_in_water_um2_per_um3": {"400 to 700 nm": 12, "700 to 1350 nm": 5.0}, "mean_interband_ε2_from_800_to_2500_nm": 19}, "ground_state": {"method": "r²SCAN", "program": "our DFT code", "energy_above_hull_meV_per_atom": 0, "magnetic_order_without_4f_moments": "none"}, "notes_on_the_results": {"notes": ["The free electrons' plasma energy is 3.19 eV (3.9 along a, 3.0 along b and 2.5 along c). The plasmon is given for light polarised along a, where the crystal conducts best. That polarisation's ε₁ first rises through zero at 1.08 eV, but with an ε₂ of 16 that is too damped to count as a plasmon. The lowest zero that is sharp, or has little loss, is the plasmon at 16.17 eV.", "Up to 8 eV, the mean ε₂ of the transitions between bands has a local peak of 22 at 1.8 eV. For light polarised along a, the ε₂ of the transitions between bands is already over 1 at 0.3 eV, the lowest energy that is looked at, so no onset is given. A clear window, in which it stays under 1 just above the plasmon, is looked for only where the plasmon lies under 5 eV.", "At 633 nm, depending on the polarisation, it reflects 52% along a, 48% along b and 50% along c, a contrast of 4 points.", "The absorption of a small sphere of it in water has no strong, clear peak between 0.5 and 5 eV, but rises to 52 μm² per μm³ by 5 eV. The sphere's plasmon needs ε₁ near −3.5 and a small ε₂.", "From 3.22 eV to 4.17 eV, ε₁ is negative for one polarisation and positive for another, and that is the widest of several such stretches. But to count as hyperbolic it has to be larger in size than ε₂ in both, and no such range is 0.05 eV wide. Within that stretch it comes nearest at 3.88 eV, where ε is −0.05 + 15i along a, −4.8 + 15i along b and 2.4 + 13i along c."]}, "run_times": {"this_property": ["Our DFT code, r²SCAN single point with independent-particle optics (11 atoms, 432 k-points, 70 empty bands): 22 min on 4 vCPUs (AMD EPYC)."]}}